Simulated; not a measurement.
{"formula": "Ni4Sb3As", "space_group": "P-6m2", "property": "optical response and colour of a metal", "method": {"name": "r²SCAN", "program": "dft", "known_error": "In our tests on 21 metals, its reflectance near 633 nm missed the measured one by 4 percentage points in the median, but by 19 to 28 in copper, TiN and AuAl₂, and in an earlier test by 38 in VN."}, "notes": ["The spectrum is that of independent particles, without local fields or spin–orbit coupling. The free electrons' damping isn't calculated, but taken as 0.1 eV. The transitions between bands are smeared by 0.1 eV, and their lifetimes, which would smooth peaks and dips, are left out.", "A reflectance is a flat surface's at normal incidence, and the colour is that of its mirror reflection in daylight. They and ε are means over polarisations. The film is free-standing and has that mean ε, and the sunlight is AM1.5G. The sphere is far smaller than the wavelength, and a value for a range is a mean over photon energy. The dip is the lowest clear local minimum from 390 to 750 nm, and its place is only rough.", "The lowest plasmon is taken as the first energy at which ε₁ rises through zero with an ε₂ under 2, or under 5 if that zero is sharp. The strongest peak of energy loss can lie far higher. Over 8 eV ε₁ often grazes zero, so the plasmon can be many eV wide, and another zero could have counted. Its energy hasn't been tested against measurement."], "structure": {"cell": {"a": 3.855, "c": 10.201}, "sites": [["Ni", "2g", 0, 0, 0.1273], ["Ni", "2g", 0, 0, 0.3817], ["Sb", "1c", "1/3", "2/3", 0], ["Sb", "2i", "2/3", "1/3", 0.2564], ["As", "1d", "1/3", "2/3", 0.5]], "relaxed_in": "r²SCAN", "starting_structure": "a calculated one, made by putting other elements into a structure from the Materials Project or the Crystallography Open Database and relaxing it with the learned potential PET-OMat"}, "values": {"unscreened_plasma_energy_of_free_electrons_eV": 5.88, "least_unscreened_plasma_energy_over_polarisations_eV": 4.88, "polarisation_of_plasmon_and_onset": "across c", "lowest_plasmon_eV": 17.71, "interband_onset_eV": null, "reflectance_percent": {"450 nm": 35, "550 nm": 57, "633 nm": 63, "650 nm": 64}, "permittivity_at_633_nm": {"ε1": -8.7, "ε2": 15}, "dip_in_reflectance": {"wavelength_nm": 440, "reflectance_percent": 34}, "interband_ε2": {"0.5 eV": 74, "0.75 eV": 38, "1 eV": 31, "1.25 eV": 27, "1.5 eV": 24, "2 eV": 14, "3 eV": 12, "5 eV": 8.1}, "plasmonic_quality_−ε1/ε2_at_633_nm": 0.58, "colour_CIELAB": {"L*": 80, "a*": 0, "b*": 21, "C*": 21}, "sunlight_absorbed_by_an_opaque_piece_percent": 35, "daylight_through_a_10_nm_film_percent": 34, "width_of_hyperbolic_range_eV": 0.0, "absorption_of_a_small_sphere_in_water_um2_per_um3": {"400 to 700 nm": 20, "700 to 1350 nm": 4.5}, "mean_interband_ε2_from_800_to_2500_nm": 35}, "ground_state": {"method": "r²SCAN", "program": "dft", "energy_above_hull_meV_per_atom": 29, "magnetic_order": "none"}, "notes_on_the_results": {"notes": ["The free electrons' plasma energy is 5.88 eV (6.3 across c and 4.9 along c). The plasmon is given for light polarised across c, where the crystal conducts best. That polarisation's ε₁ first rises through zero at 2.72 eV, but with an ε₂ of 9.3 that is too damped to count as a plasmon. The lowest zero that is sharp, or has little loss, is the plasmon at 17.71 eV.", "Up to 8 eV, the mean ε₂ of the transitions between bands has a local peak of 18 at 3.6 eV. For light polarised across c, the ε₂ of the transitions between bands is already over 1 at 0.3 eV, the lowest energy that is looked at, so no onset is given. A clear window, in which it stays under 1 just above the plasmon, is looked for only where the plasmon lies under 5 eV.", "Between 0.5 and 5 eV, a small sphere of it in water absorbs with its most prominent peak at 2.56 eV, where its cross-section for each volume is 29 μm² per μm³ and ε is 0.35 + 6.0i for the polarisation that absorbs most. By 5 eV that cross-section has risen further, to 67. The sphere's plasmon needs ε₁ near −3.5 and a small ε₂.", "From 3.57 eV to 3.91 eV, ε₁ is negative for one polarisation and positive for another, and that is the widest of several such stretches. But to count as hyperbolic it has to be larger in size than ε₂ in both, and no such range is 0.05 eV wide. Within that stretch it comes nearest at 3.73 eV, where ε is −2.9 + 17i across c and 2.9 + 18i along c."]}, "run_times": {"this_property": ["r²SCAN single point with independent-particle optics (8 atoms, 605 k-points, 128 bands, k·p interpolation between the k-points): 92 s on 4 vCPUs (AMD EPYC)."]}}